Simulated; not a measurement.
{"formula": "BaS", "space_group": "Fm-3m", "property": "the elastic constants, and the bulk, shear and Young's moduli", "method": {"name": "small strains, starting from the crystal as relaxed in vdW-DF2", "program": "VASP 6.6.1", "run_in": "vdW-DF2", "as_run": ["VASP strained the relaxed crystal, in vdW-DF2."], "in_general": "The cell is strained slightly along each independent direction, its atoms are relaxed, and the elastic constants are read from the stresses, in the ground state's own method and magnetic order. The moduli are Hill's means for a dense polycrystal at 0 K. They say how a perfect crystal gives at first, and nothing of when it yields or breaks. Our DFT code, VASP or ABINIT gives the forces and stresses, and our own scripts fit the constants to them. Outside our DFT code they also relax the atoms, and they correct VASP's stress for its cutoff."}, "notes": ["VASP strained the relaxed crystal, in vdW-DF2."], "values": {"bulk_modulus_in_GPa": 40, "shear_modulus_in_GPa": 24, "Young's_modulus_in_GPa": 61}, "structure": {"cell": {"a": 6.539}, "sites": [["Ba", "4a", 0, 0, 0], ["S", "4b", 0.5, 0.5, 0.5]], "relaxed_in": "vdW-DF2", "starting_structure": "a measured one from the Crystallography Open Database"}, "notes_on_the_results": {"notes": ["Elastic constants in GPa (atoms relaxed under strains of about 1%): C₁₁ = 88.6, C₁₂ = 16.2, C₄₄ = 18.5.", "A polycrystal, by Hill's mean: bulk modulus 40.3 GPa, shear modulus 24.2 GPa, Young's modulus 60.6 GPa, Poisson's ratio 0.25."]}, "run_times": {"this_calculation": ["The learned potential PET-OMat, finite-difference Hessian to precondition DFT's relaxation, 2 runs (2 atoms): 1 s each on 4 vCPUs (AMD EPYC).", "VASP, vdW-DF2 relaxation in a fixed cell for the elastic constants, 2 runs (2 atoms, 7×7×7 k-mesh, 1 step): 26 to 33 s each on 16 vCPUs (AMD EPYC).", "Together these used 16 vCPU-minutes."]}}